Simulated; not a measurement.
{"formula": "Y2ScIn3Te6", "space_group": "C2/m", "property": "orbital make-up of the electronic states", "method": {"name": "r²SCAN+rVV10, with Löwdin's projections of the states", "program": "our DFT code", "known_error": "In our tests on 61 crystals, our DFT code and VASP agreed within 0.05 eV on a centre and 1 point on a share nine times in ten, but another choice of orbitals often changes a share by 10 to 60% of itself, and typically moves a centre by 0.1 eV, or by 0.3 for an early metal's d and 0.7 for a metal's p."}, "notes": ["Our DFT code projects the states on free atoms' orbitals, made orthogonal by Löwdin's method, and our own script averages over energy, so counts and shares are approximate.", "A shell's centre is the mean energy of the middle 80% of its filled states, over all its element's atoms, and its marks are the means around their 10% and 90% points. Its count includes its share of the bonds, so a formally empty shell has one too.", "Energies are from the Fermi level, and states are counted down to −17 eV. A shell may have gaps between its marks, so its centre is a mean and needn't be a level. Weight in a distant band can pull a mark far out, and the centre too.", "Densities of states are of both spins, and are converged to about 5%, except beside narrow peaks and in dips. Those at the Fermi level are averaged over about 0.1 eV, so beside a steep edge they take in its tail.", "The rest of the states lies in shells that aren't named, such as most elements' outer s, or in no orbital, as between the atoms. Most metals' empty p shells aren't projected on, so their neighbours' counts and shares take in part of that weight.", "The d shells of Y and Sc are wide enough to take in part of the neighbours' states, so their weight in the filled states and at the Fermi level can be too high.", "These states are calculated without spin–orbit coupling, which would split In 5p and Te 5p."], "caution": "The crystal's structure or ground state is in some doubt; see the notes after the results.", "values": {"filled_shells": {"Y 4d": {"electrons_per_atom": 1.9, "centre_eV": null, "lower_mark_eV": null, "upper_mark_eV": -1.9}, "Sc 3d": {"electrons_per_atom": 1.7, "centre_eV": -3.24, "lower_mark_eV": null, "upper_mark_eV": -1.8}, "In 5s": {"electrons_per_atom": 1.9, "centre_eV": -4.44, "lower_mark_eV": -6.6, "upper_mark_eV": -1.6}, "In 5p": {"electrons_per_atom": 1.1, "centre_eV": null, "lower_mark_eV": null, "upper_mark_eV": -2.9}, "Te 5s": {"electrons_per_atom": 1.7, "centre_eV": -12.03, "lower_mark_eV": -12.5, "upper_mark_eV": -10.6}, "Te 5p": {"electrons_per_atom": 4.6, "centre_eV": -3.58, "lower_mark_eV": -5.5, "upper_mark_eV": -2.1}}, "states_at_the_fermi_level_per_eV_per_atom": null, "mean_states_per_eV_per_atom_in_ranges_from_the_fermi_level": {"−1.5 to 0 eV": 0.076, "−0.3 to 0 eV": 0.011, "0 to 0.3 eV": 0.38, "0 to 1.5 eV": 0.92}, "shares_at_the_fermi_level_percent": {"Y 4d": 42, "Sc 3d": 36, "Te 5p": 8, "In 5s": 2, "In 5p": 2, "Te 5s": 1, "the rest": 9}, "states_at_the_fermi_level_per_eV_per_atom_of_its_element": null}, "structure": {"cell": {"a": 7.487, "b": 12.955, "c": 8.353, "beta": 107.35}, "sites": [["Y", "4g", 0, 0.334, 0], ["Sc", "2a", 0, 0, 0], ["In", "2d", 0, 0.5, 0.5], ["In", "4h", 0, 0.1706, 0.5], ["Te", "4i", 0.2483, 0, 0.7786], ["Te", "8j", 0.233, 0.1609, 0.2167]], "relaxed_in": "r²SCAN+rVV10", "starting_structure": "a calculated one from the Alexandria database"}, "ground_state": {"method": "r²SCAN+rVV10", "program": "our DFT code", "energy_above_hull_meV_per_atom": 24, "magnetic_order": "none"}, "notes_on_the_results": {"notes": ["Part of Y 4d lies far down, among the s bands, which pull its lower mark down to −10.3 eV, and can pull its centre too, which comes out at −3.95 eV, so neither is given as a value.", "Part of In 5p lies far down, among the s bands, which pull its lower mark down to −12.1 eV, and can pull its centre too, which comes out at −5.54 eV, so neither is given as a value.", "Part of Sc 3d lies far down, among the s bands, which pull its lower mark down to −7.6 eV, so that isn't given as a value.", "No value is given for the states at the Fermi level, since the states vary too steeply with energy there for an average to describe them.", "Within 1.5 eV of the Fermi level the density of states, per eV and atom and averaged over about 0.1 eV, is highest (1.37) at +1.15 eV. Within 1.5 eV of the Fermi level it is lowest (0.012) at −0.20 eV.", "The remaining notes are on the crystal's structure and ground state.", "The ground state's bands, in r²SCAN+rVV10, touch or overlap only slightly, and that functional can close a real gap."]}, "run_times": {"this_property": ["Our DFT code, r²SCAN+rVV10 single point with density of states (12 atoms, 180 k-points, 1,089-point k-mesh for the density of states): 78 s on 16 vCPUs (AMD EPYC)."]}}